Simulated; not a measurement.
{"formula": "Ba4AuBiI2", "space_group": "P2/m", "property": "band gap", "method": {"name": "HSE06, without phonons or spin–orbit coupling", "program": "dft", "known_error": "In our tests HSE06 left no gap in two magnets that are measured to have one of about 1 eV or more."}, "notes": ["The calculation keeps the crystal's symmetry, so it could miss a gap that needs orbitals or charges to order, or atoms to pair.", "The remaining notes are on the crystal's structure and ground state.", "r²SCAN+rVV10 can give a metal moments that are too large, or that the real one lacks, and can choose the wrong order."], "caution": "The crystal's structure or ground state is in some doubt; see the notes after the results.", "values": {"band_gap_eV": 0.0, "sizes_of_the_largest_moments_within_atomic_spheres_μB": {"Au": 0.14, "Ba": 0.11}}, "structure": {"cell": {"a": 8.466, "b": 4.897, "c": 8.866, "beta": 108.53}, "sites": [["Ba", "2m", 0.2501, 0, 0.7758], ["Ba", "2n", 0.2272, 0.5, 0.2169], ["Au", "1a", 0, 0, 0], ["Bi", "1e", 0.5, 0.5, 0], ["I", "1f", 0, 0.5, 0.5], ["I", "1g", 0.5, 0, 0.5]], "relaxed_in": "r²SCAN+rVV10", "starting_structure": "a calculated one from the Alexandria database"}, "ground_state": {"method": "r²SCAN+rVV10", "program": "dft", "energy_above_hull_meV_per_atom": 49, "band_gap_eV": 0.0, "band_gap_with_spin_orbit_eV": 0.0, "magnetic_order": "ferromagnetic", "kind_of_order_is_decided_in_this_method": false}, "notes_on_the_results": {"notes": ["It isn't counted as a half-metal in HSE06: the minority spin has a gap of 1.14 eV, but the Fermi level lies at or beyond its upper edge.", "The remaining notes are on the crystal's structure and ground state.", "The magnetic order is undecided, since a rougher run with opposed spins, which are slight within the atomic spheres, ended near or below parallel spins and wasn't followed up.", "Spin–orbit coupling takes the ground state's density of states at the Fermi level from 0.34 to 0.27 per eV per atom."]}, "run_times": {"this_property": ["HSE06 single point with band energies (8 atoms, 50 k-points, bands at 14 k-points, spin-polarised): 84 s on 16 vCPUs (Intel Xeon)."]}}